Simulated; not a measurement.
{"material": "amorphous SiO₂/largely crystalline HfO₂ with an oxide layer of 75% La and 25% Ac", "family": "dipole layers between amorphous silica and largely crystalline hafnia", "design": {"dopant": "Ac", "codopant": "La", "share": 75}, "added_cations_1e14_per_cm2": {"Ac": 1.81, "La": 5.44}, "method": "Learned potentials made this structure. NEP89 quenched the two films, and PET-MAD relaxed them, and then, with every mass set to 25 u, melted the middle of the stack at 5000 K, held it at 3200 K for 4.5 ps, cooled it to 1400 K in 9 ps and then to 100 K, and relaxed it. r²SCAN at 500 eV (PAW, Γ point, dipole correction) then relaxed it for up to 12 steps, towards 0.12 eV/Å. Atoms tagged 0 stayed where the potentials put them, and those tagged 2 moved as one body. The undoped stacks' and crystalline oxides' values were calculated beforehand in the DFT code, with the same PAW files. A threshold shift is the vacuum step of a blank, which is the same stack with a layer of HfO₂, less this stack's.", "check_against_measurements": "This method missed its check: for six elements, differences between mean shifts were 0.32 V off, where 0.25 was allowed and predicting no change gives 0.44. That supports a large change's direction, and not its size. The other quantities are unchecked. No measured shift was compared for Ac.", "limits": "There is no silicon channel, gate metal or fixed charge, and the layer was put at the interface by hand. The potentials have no explicit long-range electrostatics. PET-MAD's energies favour large dipoles more than r²SCAN's do, so it probably exaggerates differences between layers. The slab's free faces can set its gap. The melt's height is fixed by an assumed volume for each oxide, which the added thickness mostly repeats.", "note": "This is one small glass. Its step scatters from glass to glass by 0.6 to 1.2 V, depending on the layer, so only the mean of many is a prediction. A state's shares are as the DFT code divides it among the atoms, and another division would give other shares.", "zero_of_the_shifts": "The blank only adds HfO₂ to HfO₂, which should shift nothing, yet its vacuum step lies 0.26 ± 0.05 V from that of the stack with no layer, for an unknown cause. So the zero of these shifts is unsure by about that much, and those from the blank were mostly more negative than the measured ones.", "threshold_shift_of_all_cells_V": {"mean": -0.598, "standard_error": 0.068, "cells": 128, "mean_from_the_stack_with_no_layer": -0.333}, "r2SCAN": {"vacuum_step_hafnia_less_silica_eV": -0.947, "slab_gap_eV": 4.264, "highest_filled_state_shares": {"O": 0.93, "Si": 0.0, "Hf": 0.04, "La": 0.02, "Ac": 0.0}, "lowest_empty_state_shares": {"O": 0.46, "Si": 0.0, "Hf": 0.53, "La": 0.01, "Ac": 0.0}, "threshold_shift_V": -0.418, "largest_force_left_eV_per_angstrom": 0.038, "dopants": {"Ac": {"effective_coordination_number": 6.08, "oxygen_bond_angstrom": 2.559, "share_of_its_oxygens_on_Si": 0.36, "share_of_its_oxygens_on_Hf": 0.73}, "La": {"effective_coordination_number": 5.26, "oxygen_bond_angstrom": 2.426, "share_of_its_oxygens_on_Si": 0.31, "share_of_its_oxygens_on_Hf": 0.69}}, "Si_O_Si_bridges": 43, "oxygens_on_one_Si": 10, "O_O_bonds": 0}, "structure_from_the_learned_potentials": {"cell_angstrom": [10.5, 10.5, 30.0], "elements": "O O O O O Si Si O Si Si Si Si O O O O O O Si O O O Si O Si Si O Si Si O O O O O O Si O O O O Si O O O O Si Si Si O O O Si Si Si O O O O O O O Si O O O Si O O Si Si O O Hf O O O Hf Hf O O O O Hf O O Hf O O Hf O Hf O O O Hf O O O O O Hf Hf O O O O O O O Hf O O O O O O O Hf Hf Hf Hf O O O O O Hf O O Hf Hf O O Hf Hf O O Hf Hf O Hf Hf O O La O La La La La Ac Ac O O O O O O O O La O O O", "tags": "00011101110100101100001110110011101000110001010010101100001001111000111112211211212111211122221112222112222221121112112221112222221211211211122111111111111111111111", "positions_angstrom": [[0.65, 7.372, 8.833], [7.923, 1.244, 9.062], [8.606, 9.774, 6.049], [8.638, 2.902, 10.927], [4.151, 8.785, 10.79], [7.705, 7.1, 10.157], [7.054, 9.508, 6.491], [8.044, 6.75, 13.743], [7.913, 2.851, 9.4], [8.407, 5.704, 12.639], [3.577, 5.791, 7.424], [1.972, 7.55, 15.079], [9.646, 9.429, 8.356], [1.666, 3.479, 5.497], [9.078, 7.916, 10.36], [0.365, 2.667, 7.595], [3.402, 2.516, 13.573], [4.485, 6.233, 10.74], [6.63, 6.561, 7.227], [2.725, 1.775, 7.118], [2.504, 6.864, 6.824], [7.392, 6.573, 8.671], [3.232, 3.946, 12.844], [2.988, 0.421, 11.271], [7.153, 3.346, 11.618], [6.426, 0.661, 8.799], [5.46, 0.539, 10.067], [6.363, 0.961, 13.292], [10.016, 9.482, 6.788], [9.395, 3.806, 5.724], [0.715, 1.226, 11.799], [6.51, 7.954, 10.771], [5.281, 10.432, 12.555], [0.58, 0.2, 6.605], [5.737, 1.174, 14.748], [1.262, 1.297, 7.608], [8.175, 3.65, 8.037], [7.003, 2.709, 5.798], [7.875, 5.795, 11.106], [3.23, 3.989, 11.187], [0.353, 3.848, 6.448], [1.536, 0.612, 9.036], [5.041, 6.431, 7.515], [6.532, 3.488, 10.101], [3.737, 4.37, 6.678], [5.058, 7.581, 11.418], [5.783, 1.675, 6.107], [3.136, 2.977, 6.113], [6.13, 2.38, 12.42], [4.432, 2.27, 5.38], [4.37, 4.874, 13.467], [7.929, 3.869, 6.45], [3.104, 5.454, 10.465], [1.431, 0.348, 10.654], [6.676, 9.743, 8.064], [6.801, 7.912, 6.322], [5.627, 1.62, 7.741], [6.175, 0.134, 5.665], [5.081, 7.604, 12.991], [0.434, 5.36, 7.065], [0.163, 8.031, 6.372], [10.315, 8.552, 9.556], [0.736, 9.359, 10.625], [7.683, 4.21, 12.943], [1.275, 7.053, 13.706], [0.928, 6.899, 7.278], [2.892, 5.455, 8.855], [7.207, 5.324, 6.34], [4.498, 10.309, 11.122], [1.088, 5.813, 12.658], [1.825, 6.158, 11.252], [10.016, 5.451, 12.552], [1.389, 0.171, 20.308], [1.536, 0.143, 22.607], [10.28, 8.248, 24.618], [6.622, 6.42, 20.926], [10.217, 3.998, 17.637], [3.283, 1.559, 23.091], [2.745, 6.384, 15.891], [1.716, 3.703, 17.26], [6.784, 0.189, 24.562], [4.828, 6.144, 18.608], [10.281, 6.808, 23.094], [10.111, 6.722, 20.818], [8.24, 5.4, 18.013], [2.667, 5.489, 17.69], [5.032, 7.922, 22.804], [5.79, 9.221, 20.068], [2.551, 9.349, 17.112], [7.902, 0.27, 18.429], [5.032, 9.396, 24.192], [8.543, 5.394, 22.608], [3.282, 0.19, 24.564], [8.529, 7.92, 22.806], [7.083, 2.05, 18.759], [3.224, 9.702, 19.984], [0.167, 1.664, 21.009], [6.778, 8.248, 24.62], [5.032, 2.674, 22.8], [6.784, 5.438, 24.563], [5.032, 4.145, 24.191], [1.624, 3.214, 20.605], [4.89, 1.547, 18.754], [10.285, 5.439, 24.568], [3.282, 5.44, 24.565], [3.283, 8.25, 24.618], [8.543, 0.142, 22.608], [1.535, 5.392, 22.608], [10.284, 0.188, 24.565], [3.256, 2.344, 17.769], [9.633, 4.126, 15.785], [8.533, 2.671, 22.805], [3.651, 6.796, 20.915], [9.241, 8.223, 18.315], [6.394, 5.867, 15.921], [1.532, 7.921, 22.807], [4.419, 8.773, 17.46], [4.945, 5.237, 20.55], [3.281, 6.81, 23.093], [6.78, 6.809, 23.094], [1.533, 9.395, 24.193], [3.173, 1.578, 21.071], [6.728, 1.311, 20.807], [6.653, 3.064, 17.037], [5.037, 0.146, 22.607], [10.284, 2.998, 24.615], [8.533, 9.394, 24.193], [6.781, 3.0, 24.617], [1.535, 2.671, 22.804], [1.535, 4.144, 24.192], [0.363, 7.674, 19.243], [3.285, 2.999, 24.617], [7.943, 8.746, 15.81], [4.856, 0.477, 20.48], [6.782, 1.561, 23.092], [0.276, 4.256, 19.789], [4.204, 4.069, 17.028], [8.536, 4.144, 24.192], [4.294, 8.042, 19.403], [1.028, 9.847, 18.333], [6.306, 4.931, 17.659], [10.284, 1.558, 23.091], [5.034, 5.395, 22.606], [3.206, 4.222, 19.692], [9.389, 10.114, 16.751], [2.92, 0.784, 16.547], [8.577, 4.914, 20.368], [8.171, 9.447, 20.373], [2.425, 0.557, 13.959], [5.513, 3.513, 14.853], [5.736, 8.061, 15.12], [9.073, 6.606, 15.996], [6.319, 3.98, 19.622], [8.89, 2.854, 18.68], [0.356, 0.894, 14.802], [7.959, 0.793, 13.3], [1.781, 1.857, 19.046], [0.03, 9.266, 20.582], [2.387, 7.503, 18.515], [0.525, 5.933, 17.803], [9.791, 2.236, 13.416], [1.7, 4.435, 13.254], [3.011, 8.832, 14.983], [0.868, 8.296, 16.047]]}, "structure_after_r2SCAN": {"cell_angstrom": [10.5, 10.5, 30.0], "elements": "O O O O O Si Si O Si Si Si Si O O O O O O Si O O O Si O Si Si O Si Si O O O O O O Si O O O O Si O O O O Si Si Si O O O Si Si Si O O O O O O O Si O O O Si O O Si Si O O Hf O O O Hf Hf O O O O Hf O O Hf O O Hf O Hf O O O Hf O O O O O Hf Hf O O O O O O O Hf O O O O O O O Hf Hf Hf Hf O O O O O Hf O O Hf Hf O O Hf Hf O O Hf Hf O Hf Hf O O La O La La La La Ac Ac O O O O O O O O La O O O", "tags": "00011101110100101100001110110011101000110001010010101100001001111000111112211211212111211122221112222112222221121112112221112222221211211211122111111111111111111111", "positions_angstrom": [[0.65, 7.372, 8.833], [7.923, 1.244, 9.062], [8.606, 9.774, 6.049], [8.639, 2.87, 10.907], [4.157, 8.625, 10.776], [7.724, 7.066, 10.159], [7.054, 9.508, 6.491], [8.062, 6.671, 13.633], [7.917, 2.846, 9.392], [8.389, 5.587, 12.562], [3.577, 5.791, 7.424], [2.165, 7.194, 14.971], [9.646, 9.429, 8.356], [1.666, 3.479, 5.497], [9.064, 7.93, 10.358], [0.365, 2.667, 7.595], [3.422, 2.223, 13.394], [4.516, 6.049, 10.726], [6.63, 6.561, 7.227], [2.725, 1.775, 7.118], [2.504, 6.864, 6.824], [7.392, 6.573, 8.671], [3.161, 3.619, 12.654], [3.036, 0.277, 11.223], [7.13, 3.22, 11.587], [6.426, 0.661, 8.799], [5.456, 0.445, 10.042], [6.383, 0.829, 13.25], [10.016, 9.482, 6.788], [9.395, 3.806, 5.724], [0.799, 1.183, 11.801], [6.507, 7.846, 10.813], [5.363, 10.24, 12.5], [0.58, 0.2, 6.605], [5.699, 1.049, 14.674], [1.262, 1.297, 7.608], [8.175, 3.65, 8.037], [7.003, 2.709, 5.798], [7.963, 5.715, 11.01], [3.201, 3.752, 11.004], [0.353, 3.848, 6.448], [1.536, 0.612, 9.036], [5.041, 6.431, 7.515], [6.513, 3.426, 10.078], [3.737, 4.37, 6.678], [5.05, 7.411, 11.414], [5.783, 1.675, 6.107], [3.136, 2.977, 6.113], [6.118, 2.221, 12.337], [4.432, 2.27, 5.38], [4.204, 4.646, 13.277], [7.929, 3.869, 6.45], [3.128, 5.288, 10.44], [1.474, 0.306, 10.648], [6.676, 9.743, 8.064], [6.801, 7.912, 6.322], [5.627, 1.62, 7.741], [6.175, 0.134, 5.665], [5.052, 7.37, 12.98], [0.434, 5.36, 7.065], [0.163, 8.031, 6.372], [10.309, 8.547, 9.557], [0.753, 9.331, 10.61], [7.564, 4.153, 12.876], [1.311, 6.663, 13.704], [0.928, 6.899, 7.278], [2.892, 5.455, 8.855], [7.207, 5.324, 6.34], [4.537, 10.151, 11.09], [1.068, 5.495, 12.592], [1.825, 5.932, 11.233], [9.979, 5.22, 12.537], [1.622, -0.272, 20.108], [1.781, -0.313, 22.382], [10.525, 7.792, 24.392], [6.875, 5.974, 20.714], [10.401, 3.606, 17.365], [3.528, 1.104, 22.866], [2.974, 6.025, 15.734], [1.917, 3.299, 17.045], [7.029, -0.266, 24.337], [5.102, 5.733, 18.443], [10.526, 6.352, 22.869], [10.36, 6.26, 20.604], [8.542, 4.962, 17.795], [2.861, 5.088, 17.501], [5.276, 7.467, 22.579], [6.015, 8.783, 19.893], [2.789, 8.956, 16.987], [8.032, -0.152, 18.21], [5.277, 8.94, 23.967], [8.788, 4.938, 22.383], [3.527, -0.266, 24.339], [8.774, 7.464, 22.581], [7.276, 1.652, 18.494], [3.463, 9.306, 19.706], [0.404, 1.227, 20.79], [7.023, 7.793, 24.395], [5.277, 2.218, 22.575], [7.029, 4.983, 24.338], [5.278, 3.689, 23.966], [1.854, 2.779, 20.382], [5.118, 1.132, 18.524], [10.53, 4.983, 24.342], [3.528, 4.985, 24.34], [3.528, 7.794, 24.393], [8.788, -0.313, 22.383], [1.78, 4.937, 22.383], [10.53, -0.268, 24.34], [3.479, 1.964, 17.573], [9.849, 3.713, 15.48], [8.778, 2.215, 22.58], [3.89, 6.345, 20.718], [9.442, 7.806, 18.162], [6.587, 5.584, 15.785], [1.777, 7.465, 22.582], [4.66, 8.359, 17.286], [5.195, 4.79, 20.329], [3.526, 6.354, 22.868], [7.025, 6.354, 22.869], [1.778, 8.939, 23.968], [3.426, 1.141, 20.855], [6.956, 0.904, 20.583], [6.858, 2.72, 16.809], [5.282, -0.309, 22.382], [10.529, 2.542, 24.39], [8.778, 8.938, 23.968], [7.026, 2.544, 24.392], [1.78, 2.215, 22.578], [1.78, 3.688, 23.967], [0.583, 7.253, 19.041], [3.53, 2.543, 24.392], [8.268, 8.53, 15.677], [5.104, 0.061, 20.248], [7.027, 1.105, 22.867], [0.501, 3.782, 19.524], [4.396, 3.713, 16.828], [8.781, 3.689, 23.967], [4.533, 7.607, 19.22], [1.225, 9.431, 18.176], [6.586, 4.56, 17.456], [10.529, 1.102, 22.866], [5.279, 4.94, 22.381], [3.447, 3.775, 19.467], [9.682, 9.895, 16.618], [3.089, 0.383, 16.398], [8.833, 4.456, 20.158], [8.391, 9.014, 20.123], [2.495, 0.271, 13.92], [5.498, 3.443, 14.65], [5.996, 7.916, 15.013], [9.31, 6.375, 15.838], [6.588, 3.555, 19.408], [9.147, 2.345, 18.335], [0.443, 0.652, 14.779], [7.978, 0.736, 13.268], [2.04, 1.428, 18.847], [0.266, 8.819, 20.409], [2.621, 7.079, 18.36], [0.745, 5.534, 17.586], [9.881, 2.166, 13.482], [1.601, 4.037, 13.064], [3.158, 8.503, 14.851], [1.081, 7.922, 15.978]]}, "run_times": ["melt and quench of 2 cells with the learned potential PET-MAD, 64 runs (164 atoms): 1,995 to 6,386 s each on 4 vCPUs (AMD EPYC, Intel Xeon).", "r²SCAN relaxation, 128 runs (164 atoms): 280 to 3,078 s each on 16 vCPUs (AMD EPYC, Intel Xeon).", "HSE06 single point, 4 runs (164 atoms): 790 to 1,304 s each on 16 vCPUs (AMD EPYC, Intel Xeon)."]}